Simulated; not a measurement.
{"formula": "K2Dy2PaS6", "space_group": "C2/m", "property": "effective masses", "method": {"name": "r²SCAN+rVV10 without spin–orbit coupling or phonons, as the bare bands' conductivity masses, averaged over each edge's carriers at 300 K", "program": "Our DFT code and BoltzTraP2 26.3.1", "known_error": "We have no test on magnets or on bands as narrow as its holes', whose masses depend strongly on the functional, and whose real carriers often hop as small polarons."}, "notes": ["A carrier's mass is the harmonic mean over directions.", "The distance to the next band is the least at one k-point, among the states within 0.1 eV of the edge.", "A density-of-states mass is that of one band with both spins which would hold as many carriers.", "Real 4f levels, which are left out, can lie within the gap, and then take the place of a band edge.", "The moments are held in their order, which a real crystal may have lost at 300 K. Another order, even of nearly the same energy, can halve or double a heavy mass.", "Values are capped at 50 mₑ. A heavier mass is only rough, and the interpolation's noise can make it far too light.", "In reality an actinide's 5f bands are much changed by spin–orbit coupling and by correlation, which are left out, so the figures for any edge that is made of them are only a rough guide.", "Coordinates of k are in the reciprocal axes of the conventional cell.", "The remaining notes are on the crystal's structure and ground state.", "Few compounds of Pa have been made, so a missing competing phase is likelier than usual.", "Dy is calculated as trivalent, with its 4f electrons held in the core, so their moment and levels are left out. Its PAW file is pslibrary's, regenerated with an added f projector that was set by agreement with VASP.", "A partly filled 5f shell has several states in r²SCAN, and a calculation can end in one that is up to 0.1 eV per atom above the lowest, with another gap and another ranking of the magnetic orders.", "r²SCAN puts the filled 5f levels of protactinium too high and the empty ones too low, so the real gap may be much wider than r²SCAN's.", "The ground state's values with spin–orbit coupling are our DFT code's without it, plus the changes that VASP finds in r²SCAN, since our DFT code can't add it with our PAW files that hold 4f electrons in the core.", "r²SCAN+rVV10 can choose the wrong magnetic order, or give one to a crystal that really has none."], "caution": "Some of these results are doubtful; see the notes after them.", "structure": {"cell": {"a": 6.946, "b": 12.031, "c": 7.736, "beta": 107.53}, "sites": [["K", "4g", 0, 0.1681, 0], ["Dy", "4h", 0, 0.334, 0.5], ["Pa", "2c", 0, 0, 0.5], ["S", "4i", 0.2639, 0, 0.3001], ["S", "8j", 0.232, 0.1671, 0.6995]], "relaxed_in": "r²SCAN+rVV10", "starting_structure": "a calculated one from the Alexandria database"}, "values": {"electron_mass_mₑ": 1.3, "electron_masses_by_direction_mₑ": {"at 11° from [10−1]": 1.2, "along b": 1.4, "at 4° from [101]": 1.4}, "electron_density_of_states_mass_mₑ": 1.6, "effective_density_of_conduction_states_at_300_K_per_cm3": 5.3e+19, "conduction_bottom_at": "zone-boundary point k = (0.5, 0.5, −0.5)", "distance_to_the_next_conduction_band_of_its_spin_eV": 0.06, "distance_to_the_conduction_bottom_of_the_other_spin_eV": 0.11, "hole_mass_mₑ": 44, "hole_masses_by_direction_mₑ": {"at 4° from a": 26, "along b": 44, "at 4° from the normal to the ab plane": "over 50"}, "hole_density_of_states_mass_mₑ": 11, "effective_density_of_valence_states_at_300_K_per_cm3": 8.6e+20, "valence_top_at": "Γ", "distance_to_the_next_valence_band_of_its_spin_eV": 2.3, "distance_to_the_valence_top_of_the_other_spin_eV": 2.31}, "ground_state": {"method": "r²SCAN+rVV10", "program": "our DFT code", "energy_above_hull_meV_per_atom": 26, "magnetic_order_without_4f_moments": "ferromagnetic", "kind_of_order_is_decided_in_this_method": false}, "notes_on_the_results": {"notes": ["Holes, whose edge lies at Γ: 25.5 mₑ at 4° from a, 44.0 along b and 150 at 4° from the normal to the ab plane, with a harmonic mean of 43.7. Their density-of-states mass, that of one band with both spins which would hold as many carriers as all their valleys do, is 10.6 mₑ. At the edge's own wavevector, the next band of its spin lies 2.39 eV lower. Among the states within 0.1 eV of the edge, that vertical distance falls to about 2.30 eV. The other spin's edge lies about 2.31 eV lower.", "HSE06 puts the valence top at zone-boundary point k = (0, 1, 0), so the holes' masses may differ from these.", "The gap of these bands, 0.64 eV, is well under HSE06's, 1.94, so their edges may be other states than the real ones, or have other shapes.", "The remaining notes are on the crystal's structure and ground state.", "The ground state's moments on protactinium are the spins alone, without the orbital moments that spin–orbit coupling brings. The real moments on protactinium, and their order, may be quite different, or they may vanish.", "The magnetic order is undecided, since the lowest states are too close to rank with confidence."]}, "run_times": {"this_property": ["Our DFT code, r²SCAN+rVV10 single point with band energies, 6 runs (11 atoms, 160 k-points, spin-polarised): from 27 s (bands at 23 k-points) to 65 s (bands at 292 k-points) on 16 vCPUs (Intel Xeon), summing to 4.8 min.", "BoltzTraP2, band interpolation and Boltzmann transport (11 atoms, 8 bands, 591 irreducible k-points): 30 s on 4 vCPUs (AMD EPYC).", "Together these used 79 vCPU-minutes."]}}